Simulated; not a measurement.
{"formula": "Y3CuO6", "space_group": "P-1", "property": "point defect", "of": {"defect": "interstitial Cu"}, "method": {"name": "HSE06 supercell at one k-point, with the atoms held where r²SCAN left them after a search in PBEsol, and corrected for its size, with a higher spin's energy counted from its closed shell's by a second code", "program": "VASP 6.6.1, with our DFT code for the band gap and the permittivities, our DFT code for the energy of a higher spin against its closed shell, and pydefect 0.10.1 for the correction", "known_error": "This sort of defect wasn't checked systematically, but donors' levels deeper than 0.1 eV were 0.3 eV from measured ones on average, and anion vacancies' 0.5 eV. None of those checks against measurement had a state whose energy was counted from its closed shell's by a second code, as one is here."}, "notes": ["Charges from +3 to +1 were calculated, in a supercell of 60 atoms whose images lie 9.9 Å apart. There, at one mean-value k-point, away from Γ, VASP relaxed eight defect structures with PBEsol, and then, with r²SCAN, the best at each charge that the defect held. A relaxation stops, often at its first step in the second functional, once it is predicted to gain under 4 meV more in the first or 8 meV in the second, and that gain is counted. One that runs out of steps may have up to 50 meV left. The size correction (after Kumagai and Oba) uses a static permittivity of 12 to 21 by axis.", "The remaining notes are on the crystal's structure and ground state.", "In our tests on oxides and fluorides of Cu or Ag that is beyond divalent, the gap in r²SCAN was typically 45 to 65% narrower than HSE06's, which may itself be too wide."], "caution": "Some of these results are doubtful; see the notes after them.", "values": {"host_band_gap_eV": 2.26, "stable_charges": [3, 2, 1, 0], "further_charges_may_be_stable": true, "transition_levels": [{"charges": "+3/+2", "above_valence_band_eV": 0.06, "below_conduction_band_eV": 2.2}, {"charges": "+2/+1", "above_valence_band_eV": 0.79, "below_conduction_band_eV": 1.46}, {"charges": "+1/0", "above_valence_band_eV": null, "below_conduction_band_eV": null}]}, "structure": {"cell": {"a": 3.579, "b": 5.394, "c": 6.826, "alpha": 91.11, "beta": 102.29, "gamma": 91.53}, "sites": [["Y", "1a", 0, 0, 0], ["Y", "2i", 0.3908, 0.468, 0.73], ["Cu", "1b", 0, 0, 0.5], ["O", "2i", 0.1236, 0.8049, 0.302], ["O", "2i", 0.1499, 0.2904, 0.388], ["O", "2i", 0.4798, 0.7428, 0.9788]], "relaxed_in": "r²SCAN", "starting_structure": "a calculated one from the Open Quantum Materials Database"}, "ground_state": {"method": "r²SCAN", "program": "our DFT code", "energy_above_hull_meV_per_atom": 20, "magnetic_order": "none"}, "notes_on_the_results": {"notes": ["VASP then ran HSE06 on three of the defect's structures and on the perfect cell, with the atoms held. Those are the states that were stable in r²SCAN or might become so, with any other spin that lay lowest in PBEsol but that neither of the two could hold, and the hybrid hasn't tested any other charge. The valence-band top is the perfect cell's highest level, moved by r²SCAN's step from its k-point to the true top, and the gap of 2.3 eV is HSE06's by our DFT code.", "As the Fermi level rises through the gap, the defect's charge goes from +3 to +2, then +1, then 0. (+3/+2) lies 0.06 eV above the valence-band top and 2.20 eV below the conduction-band bottom. (+2/+1) lies 0.79 eV above the valence-band top and 1.46 eV below the conduction-band bottom. (+1/0) isn't settled: at a charge of 0, a further electron may well be held like the one before it, but this method can't show by how much. It isn't known whether the defect can turn negative.", "At a charge of +3, it has 4 O at 1.80 to 1.91 Å, and one Y atom has moved 0.8 Å away from it. At a charge of +2, with one unpaired electron and 60% of the atoms' spin on one Cu, it has 4 O at 1.86 to 2.12 Å. At a charge of +1, with two unpaired electrons and 66% of the atoms' spin on two Cu, it has 3 O at 1.86 to 1.97 Å.", "Where a closed shell's last filled and first empty orbitals lay close in energy and were at least partly localised, our DFT code relaxed it in r²SCAN both without spin and as a triplet. For the charge of +1, where they lay 0.24 eV apart, the triplet was then relaxed in VASP too, and there it lies 0.22 eV lower than the closed shell, and so takes its place. Our DFT code then ran HSE06 on both spins, each held at its own structure in r²SCAN. The higher spin's energy is VASP's for the closed shell plus our DFT code's difference, and its atoms' spins are our DFT code's, by Hirshfeld's partition. In HSE06 the triplet at +1 is 0.83 eV lower than the closed shell, and takes its place. No state with opposed spins and no net moment was sought.", "Where Cu has a partly filled d or f shell, its levels are less sure, since its structures and spins come from semilocal functionals, and a hybrid too can misplace such a shell. That near the valence-band top, and at so high a charge, (+3/+2) may not lie in the gap at all, given the error of the correction for the cell's size.", "Each charge's spin was chosen at a k-point that splits degenerate levels, and in PBEsol unless another came close there or a triplet was run as above, so a higher one may be the true one. Only its likeliest places were calculated, so a lower one may have been missed. Only the nearest neighbours are listed, so longer bonds may be left out.", "In the study in r²SCAN, the last hole at a charge of +3 is bound hardly more deeply, if at all, than one that traps itself in the perfect crystal, which gains at least 0.58 eV with its self-interaction avoided. So it may belong or pass to the host, and that charge may not be stable."]}, "run_times": {"this_property": ["Our DFT code, r²SCAN single point (10 atoms, 84 k-points): 9 s on 4 vCPUs (AMD EPYC).", "Our DFT code, HSE06 single point with band energies (10 atoms, 128 k-points, bands at 1 k-point): 2.6 min on 16 vCPUs (AMD EPYC).", "Our DFT code, r²SCAN single point with band energies (10 atoms, 144 k-points, bands at 4 k-points): 10 s on 4 vCPUs (AMD EPYC).", "Our DFT code, r²SCAN DFPT Γ-point phonons, permittivity and Born charges with their ground state (10 atoms, 192 k-points, further k-points of its own for the field's response): 38 s on 16 vCPUs (Intel Xeon).", "pydefect, finite-size charge corrections, 17 runs: 2 to 4 s each on 4 vCPUs, summing to 46 s.", "Our DFT code, r²SCAN relaxation of a supercell's atoms, to compare its spins, 2 runs (61 atoms, 1 k-point): 82 s (2 steps) and 8.3 min (spin-polarised, 8 steps) on 4 vCPUs (Intel Xeon).", "Our DFT code, HSE06 single point of a supercell, to compare its spins, 2 runs (61 atoms, 1 k-point): 2.2 min and 7.1 min (spin-polarised) on 4 vCPUs (Intel Xeon).", "Its runs, timed or not, include those on the perfect crystal, and the semilocal search for the defect's structures."]}}